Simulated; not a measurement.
{"material": "amorphous B₀.₅Si₀.₅O₀.₇N₀.₇ on GaN", "family": "amorphous insulators on GaN and silicon carbide", "design": {"channel": "GaN", "host": "Si", "guest": "B", "share": 0.5, "nitrogen": 0.5}, "what": "one periodic stack of amorphous B₀.₅Si₀.₅O₀.₇N₀.₇ and GaN(0001), with two interfaces", "formula": "Ga120B30H18N166O45Si30", "method": "Quenched from the melt with the learned potential PET-MAD, and partly relaxed in r²SCAN with the channel's inner planes held. The barriers use this stack's line-up, HSE06 edges for the channel, and dielectric-dependent PBE0 edges for the vibrating glass. The channel is two mirrored halves, whose backs are capped with hydrogen and face each other across a gap.", "check_against_measurements": {"summary": "Barriers for holes were compared with 18 photoemission values from three groups, mostly of simple oxides on GaN. A change of insulator within one group's values was 0.63 eV off, against 1.03 eV for predicting no change, but among the metal oxides alone it was hardly better than predicting no change. Barriers for electrons failed the same check (1.6 eV off, no better than no change), and oxynitrides, the interface's own dipole and the other properties are unchecked.", "properties": {"barrier for holes": {"bar": "missed, with an error in a change of 0.63 eV, where 0.5 was allowed and predicting no change gives 1.03", "least_change_taken_as_resolved": "0.65 eV"}}, "failed": {"barrier for electrons": "an error in a change of 1.63 eV, against a bar of 0.50 and 1.60 for predicting no change"}}, "known_limit": "Against 12 measured cases on GaN and SiC, ten of this method's conduction edges were within about 0.8 eV, as often high as low. MgO's was about 3 eV too low, and that of an oxide of Al and Ti 1.5 eV too high. So a change in the barrier for electrons between insulators was no better than predicting none.", "caveats": ["By our own rule, a cell is partly crystallised if its cations' strongest Bragg peak is over half a perfect crystal's. Glassy ones have 0.15 to 0.4 of it, and some lie between.", "The hybrid's gaps of these glasses can miss those of real films by about 2 eV either way. Silica's is 9.9 eV against a measured 8.9 (Afanas'ev and Stesmans, 2000), and MgO's barriers on GaN are 2.3 eV for holes and 0.1 for electrons, against a measured 1.2 and 2.8 (Supardan and colleagues, 2019)."], "against_photoemission": "This very pair wasn't compared. In the check's SiO₂ on GaN, the barrier for holes is within 0.1 eV of the median of 2 series of measurements (whose values span 1.2 eV). In the check's Si₃N₄ on GaN, the barrier for holes is 0.53 eV above one group's measured value. Nitrogen moves the valence edge, and this design may miss by another amount.", "quench_ps": 13.8, "partly_crystallised": false, "strongest_bragg_peak_of_the_cations": 0.178, "barriers_ev": {"electrons": null, "holes": null}, "r2scan_gap_at_one_k_point_ev": 0.115, "largest_force_left_ev_angstrom": 0.243, "structure_from_learned_potential": {"lattice_angstrom": [[9.567, 5.524, 0.0], [-9.567, 5.524, 0.0], [0.0, 0.0, 48.719]], "sites_fractional": [["Ga", 0.0023, 0.5045, 0.5758], ["Ga", 0.1797, 0.8393, 0.576], ["Ga", 0.9889, 0.9925, 0.5803], ["Ga", 0.1651, 0.3321, 0.5746], ["Ga", 0.3387, 0.6702, 0.5736], ["Ga", 0.3339, 0.1626, 0.5786], ["Ga", 0.5077, 0.4968, 0.5743], ["Ga", 0.665, 0.8299, 0.5767], ["Ga", 0.5077, 0.0074, 0.5766], ["Ga", 0.673, 0.3298, 0.5743], ["Ga", 0.8344, 0.6627, 0.574], ["Ga", 0.8332, 0.1658, 0.5758], ["N", 0.1722, 0.6683, 0.5621], ["N", 0.3401, 0.0063, 0.5617], ["N", 0.1624, 0.1617, 0.5659], ["N", 0.3385, 0.4993, 0.5642], ["N", 0.5022, 0.8361, 0.5635], ["N", 0.5002, 0.3288, 0.5631], ["N", 0.6664, 0.6647, 0.5613], ["N", 0.8308, 0.9966, 0.5627], ["N", 0.6712, 0.1664, 0.5604], ["N", 0.8381, 0.4999, 0.5613], ["N", 0.0056, 0.8352, 0.5648], ["N", 0.0015, 0.336, 0.5629], ["Ga", 0.1668, 0.6673, 0.5221], ["Ga", 0.3348, 0.0014, 0.5225], ["Ga", 0.1658, 0.1643, 0.5238], ["Ga", 0.3342, 0.4998, 0.5222], ["Ga", 0.5015, 0.8353, 0.5226], ["Ga", 0.4996, 0.3315, 0.5226], ["Ga", 0.6667, 0.6669, 0.5218], ["Ga", 0.8334, 0.9997, 0.523], ["Ga", 0.6671, 0.1662, 0.5217], ["Ga", 0.8339, 0.4998, 0.5218], ["Ga", 0.0014, 0.8348, 0.5235], ["Ga", 0.9989, 0.3334, 0.5226], ["N", 0.0, 0.5, 0.5095], ["N", 0.1667, 0.8333, 0.5095], ["N", 0.0, 0.0, 0.5095], ["N", 0.1667, 0.3333, 0.5095], ["N", 0.3333, 0.6667, 0.5095], ["N", 0.3333, 0.1667, 0.5095], ["N", 0.5, 0.5, 0.5095], ["N", 0.6667, 0.8333, 0.5095], ["N", 0.5, 0.0, 0.5095], ["N", 0.6667, 0.3333, 0.5095], ["N", 0.8333, 0.6667, 0.5095], ["N", 0.8333, 0.1667, 0.5095], ["Ga", 0.0, 0.5, 0.4693], ["Ga", 0.1667, 0.8333, 0.4693], ["Ga", 0.0, 0.0, 0.4693], ["Ga", 0.1667, 0.3333, 0.4693], ["Ga", 0.3333, 0.6667, 0.4693], ["Ga", 0.3333, 0.1667, 0.4693], ["Ga", 0.5, 0.5, 0.4693], ["Ga", 0.6667, 0.8333, 0.4693], ["Ga", 0.5, 0.0, 0.4693], ["Ga", 0.6667, 0.3333, 0.4693], ["Ga", 0.8333, 0.6667, 0.4693], ["Ga", 0.8333, 0.1667, 0.4693], ["N", 0.1667, 0.6667, 0.4561], ["N", 0.3333, 1.0, 0.4561], ["N", 0.1667, 0.1667, 0.4561], ["N", 0.3333, 0.5, 0.4561], ["N", 0.5, 0.8333, 0.4561], ["N", 0.5, 0.3333, 0.4561], ["N", 0.6667, 0.6667, 0.4561], ["N", 0.8333, 1.0, 0.4561], ["N", 0.6667, 0.1667, 0.4561], ["N", 0.8333, 0.5, 0.4561], ["N", 0.0, 0.8333, 0.4561], ["N", 1.0, 0.3333, 0.4561], ["Ga", 0.1667, 0.6667, 0.416], ["Ga", 0.3333, 1.0, 0.416], ["Ga", 0.1667, 0.1667, 0.416], ["Ga", 0.3333, 0.5, 0.416], ["Ga", 0.5, 0.8333, 0.416], ["Ga", 0.5, 0.3333, 0.416], ["Ga", 0.6667, 0.6667, 0.416], ["Ga", 0.8333, 1.0, 0.416], ["Ga", 0.6667, 0.1667, 0.416], ["Ga", 0.8333, 0.5, 0.416], ["Ga", 0.0, 0.8333, 0.416], ["Ga", 1.0, 0.3333, 0.416], ["N", 0.0, 0.5, 0.4028], ["N", 0.1667, 0.8333, 0.4028], ["N", 0.0, 0.0, 0.4028], ["N", 0.1667, 0.3333, 0.4028], ["N", 0.3333, 0.6667, 0.4028], ["N", 0.3333, 0.1667, 0.4028], ["N", 0.5, 0.5, 0.4028], ["N", 0.6667, 0.8333, 0.4028], ["N", 0.5, 0.0, 0.4028], ["N", 0.6667, 0.3333, 0.4028], ["N", 0.8333, 0.6667, 0.4028], ["N", 0.8333, 0.1667, 0.4028], ["Ga", 0.0, 0.5, 0.3627], ["Ga", 0.1667, 0.8333, 0.3627], ["Ga", 0.0, 0.0, 0.3627], ["Ga", 0.1667, 0.3333, 0.3627], ["Ga", 0.3333, 0.6667, 0.3627], ["Ga", 0.3333, 0.1667, 0.3627], ["Ga", 0.5, 0.5, 0.3627], ["Ga", 0.6667, 0.8333, 0.3627], ["Ga", 0.5, 0.0, 0.3627], ["Ga", 0.6667, 0.3333, 0.3627], ["Ga", 0.8333, 0.6667, 0.3627], ["Ga", 0.8333, 0.1667, 0.3627], ["N", 0.1667, 0.6667, 0.3495], ["N", 0.3333, 1.0, 0.3495], ["N", 0.1667, 0.1667, 0.3495], ["N", 0.3333, 0.5, 0.3495], ["N", 0.5, 0.8333, 0.3495], ["N", 0.5, 0.3333, 0.3495], ["N", 0.6667, 0.6667, 0.3495], ["N", 0.8333, 1.0, 0.3495], ["N", 0.6667, 0.1667, 0.3495], ["N", 0.8333, 0.5, 0.3495], ["N", 0.0, 0.8333, 0.3495], ["N", 1.0, 0.3333, 0.3495], ["H", 0.3333, 1.0, 0.3286], ["H", 0.1667, 0.1667, 0.3286], ["H", 0.3333, 0.5, 0.3286], ["H", 0.5, 0.8333, 0.3286], ["H", 0.6667, 0.6667, 0.3286], ["H", 0.6667, 0.1667, 0.3286], ["H", 0.8333, 0.5, 0.3286], ["H", 0.0, 0.8333, 0.3286], ["H", 1.0, 0.3333, 0.3286], ["Ga", 0.995, 0.5009, 0.0005], ["Ga", 0.1746, 0.832, 0.003], ["Ga", 0.0116, 0.9989, 0.9989], ["Ga", 0.1616, 0.331, 0.0004], ["Ga", 0.336, 0.6565, 0.9979], ["Ga", 0.3364, 0.1696, 0.0012], ["Ga", 0.5003, 0.4964, 0.0041], ["Ga", 0.6625, 0.8232, 0.9962], ["Ga", 0.5116, 0.0046, 0.9985], ["Ga", 0.6689, 0.3373, 0.0025], ["Ga", 0.833, 0.6709, 0.0028], ["Ga", 0.8347, 0.1696, 0.002], ["N", 0.1703, 0.6617, 0.012], ["N", 0.3404, 0.001, 0.0117], ["N", 0.1681, 0.1679, 0.0136], ["N", 0.3302, 0.4924, 0.014], ["N", 0.4977, 0.8297, 0.0119], ["N", 0.5013, 0.3315, 0.0151], ["N", 0.6628, 0.666, 0.0147], ["N", 0.835, 0.9972, 0.0091], ["N", 0.6709, 0.1702, 0.0142], ["N", 0.8335, 0.505, 0.0149], ["N", 0.0086, 0.833, 0.0146], ["N", 0.9973, 0.336, 0.0139], ["Ga", 0.1676, 0.6652, 0.0532], ["Ga", 0.3353, 0.0006, 0.0532], ["Ga", 0.1667, 0.167, 0.0534], ["Ga", 0.3324, 0.4993, 0.0539], ["Ga", 0.4995, 0.8323, 0.0521], ["Ga", 0.5002, 0.3331, 0.0546], ["Ga", 0.6662, 0.6676, 0.0541], ["Ga", 0.833, 0.9983, 0.0523], ["Ga", 0.6667, 0.1667, 0.0541], ["Ga", 0.8336, 0.5008, 0.0543], ["Ga", 0.0011, 0.8336, 0.0542], ["Ga", 0.9999, 0.334, 0.0539], ["N", 0.0, 0.5, 0.0664], ["N", 0.1667, 0.8333, 0.0664], ["N", 0.0, 0.0, 0.0664], ["N", 0.1667, 0.3333, 0.0664], ["N", 0.3333, 0.6667, 0.0664], ["N", 0.3333, 0.1667, 0.0664], ["N", 0.5, 0.5, 0.0664], ["N", 0.6667, 0.8333, 0.0664], ["N", 0.5, 0.0, 0.0664], ["N", 0.6667, 0.3333, 0.0664], ["N", 0.8333, 0.6667, 0.0664], ["N", 0.8333, 0.1667, 0.0664], ["Ga", 0.0, 0.5, 0.1066], ["Ga", 0.1667, 0.8333, 0.1066], ["Ga", 0.0, 0.0, 0.1066], ["Ga", 0.1667, 0.3333, 0.1066], ["Ga", 0.3333, 0.6667, 0.1066], ["Ga", 0.3333, 0.1667, 0.1066], ["Ga", 0.5, 0.5, 0.1066], ["Ga", 0.6667, 0.8333, 0.1066], ["Ga", 0.5, 0.0, 0.1066], ["Ga", 0.6667, 0.3333, 0.1066], ["Ga", 0.8333, 0.6667, 0.1066], ["Ga", 0.8333, 0.1667, 0.1066], ["N", 0.1667, 0.6667, 0.1198], ["N", 0.3333, 1.0, 0.1198], ["N", 0.1667, 0.1667, 0.1198], ["N", 0.3333, 0.5, 0.1198], ["N", 0.5, 0.8333, 0.1198], ["N", 0.5, 0.3333, 0.1198], ["N", 0.6667, 0.6667, 0.1198], ["N", 0.8333, 1.0, 0.1198], ["N", 0.6667, 0.1667, 0.1198], ["N", 0.8333, 0.5, 0.1198], ["N", 0.0, 0.8333, 0.1198], ["N", 1.0, 0.3333, 0.1198], ["Ga", 0.1667, 0.6667, 0.1599], ["Ga", 0.3333, 1.0, 0.1599], ["Ga", 0.1667, 0.1667, 0.1599], ["Ga", 0.3333, 0.5, 0.1599], ["Ga", 0.5, 0.8333, 0.1599], ["Ga", 0.5, 0.3333, 0.1599], ["Ga", 0.6667, 0.6667, 0.1599], ["Ga", 0.8333, 1.0, 0.1599], ["Ga", 0.6667, 0.1667, 0.1599], ["Ga", 0.8333, 0.5, 0.1599], ["Ga", 0.0, 0.8333, 0.1599], ["Ga", 1.0, 0.3333, 0.1599], ["N", 0.0, 0.5, 0.1731], ["N", 0.1667, 0.8333, 0.1731], ["N", 0.0, 0.0, 0.1731], ["N", 0.1667, 0.3333, 0.1731], ["N", 0.3333, 0.6667, 0.1731], ["N", 0.3333, 0.1667, 0.1731], ["N", 0.5, 0.5, 0.1731], ["N", 0.6667, 0.8333, 0.1731], ["N", 0.5, 0.0, 0.1731], ["N", 0.6667, 0.3333, 0.1731], ["N", 0.8333, 0.6667, 0.1731], ["N", 0.8333, 0.1667, 0.1731], ["Ga", 0.0, 0.5, 0.2132], ["Ga", 0.1667, 0.8333, 0.2132], ["Ga", 0.0, 0.0, 0.2132], ["Ga", 0.1667, 0.3333, 0.2132], ["Ga", 0.3333, 0.6667, 0.2132], ["Ga", 0.3333, 0.1667, 0.2132], ["Ga", 0.5, 0.5, 0.2132], ["Ga", 0.6667, 0.8333, 0.2132], ["Ga", 0.5, 0.0, 0.2132], ["Ga", 0.6667, 0.3333, 0.2132], ["Ga", 0.8333, 0.6667, 0.2132], ["Ga", 0.8333, 0.1667, 0.2132], ["N", 0.1667, 0.6667, 0.2264], ["N", 0.3333, 1.0, 0.2264], ["N", 0.1667, 0.1667, 0.2264], ["N", 0.3333, 0.5, 0.2264], ["N", 0.5, 0.8333, 0.2264], ["N", 0.5, 0.3333, 0.2264], ["N", 0.6667, 0.6667, 0.2264], ["N", 0.8333, 1.0, 0.2264], ["N", 0.6667, 0.1667, 0.2264], ["N", 0.8333, 0.5, 0.2264], ["N", 0.0, 0.8333, 0.2264], ["N", 1.0, 0.3333, 0.2264], ["H", 0.3333, 1.0, 0.2473], ["H", 0.1667, 0.1667, 0.2473], ["H", 0.3333, 0.5, 0.2473], ["H", 0.5, 0.8333, 0.2473], ["H", 0.6667, 0.6667, 0.2473], ["H", 0.6667, 0.1667, 0.2473], ["H", 0.8333, 0.5, 0.2473], ["H", 0.0, 0.8333, 0.2473], ["H", 1.0, 0.3333, 0.2473], ["N", 0.218, 0.0693, 0.9123], ["O", 0.7791, 0.3417, 0.7695], ["B", 0.849, 0.4793, 0.7602], ["B", 0.4274, 0.4719, 0.669], ["B", 0.0699, 0.5718, 0.7272], ["N", 0.8021, 0.1582, 0.6143], ["N", 0.0039, 0.679, 0.655], ["B", 0.4185, 0.9866, 0.6819], ["O", 0.1357, 0.5025, 0.7374], ["B", 0.2053, 0.9781, 0.7651], ["Si", 0.52, 0.3401, 0.9513], ["O", 0.1507, 0.6918, 0.7124], ["Si", 0.1735, 0.8488, 0.7144], ["O", 0.7033, 0.4897, 0.6574], ["B", 0.0773, 0.2586, 0.9005], ["N", 0.8264, 0.2465, 0.9524], ["N", 0.4902, 0.0676, 0.8332], ["N", 0.9465, 0.4985, 0.962], ["N", 0.6991, 0.8864, 0.7282], ["B", 0.1677, 0.5321, 0.9039], ["N", 0.4589, 0.2558, 0.7181], ["B", 0.2689, 0.7427, 0.9331], ["B", 0.9237, 0.9441, 0.8678], ["Si", 0.7928, 0.7799, 0.6253], ["N", 0.0901, 0.3875, 0.9109], ["O", 0.5615, 0.703, 0.7967], ["B", 0.6347, 0.7502, 0.7337], ["N", 0.1498, 0.6331, 0.9189], ["Si", 0.4584, 0.1882, 0.8474], ["N", 0.9805, 0.1526, 0.919], ["N", 0.637, 0.7674, 0.6142], ["N", 0.8183, 0.9642, 0.8765], ["N", 0.069, 0.3162, 0.7783], ["Si", 0.8599, 0.0693, 0.634], ["O", 0.914, 0.5857, 0.782], ["O", 0.3433, 0.9641, 0.6587], ["O", 0.5686, 0.267, 0.8722], ["Si", 0.1826, 0.5274, 0.6262], ["O", 0.8226, 0.7469, 0.7862], ["N", 0.5763, 0.0251, 0.9619], ["O", 0.7446, 0.0033, 0.6592], ["B", 0.6057, 0.9592, 0.6639], ["O", 0.6723, 0.1036, 0.7963], ["B", 0.6009, 0.5227, 0.7513], ["Si", 0.513, 0.4685, 0.8368], ["O", 0.01, 0.1763, 0.6505], ["N", 0.748, 0.5524, 0.7509], ["B", 0.1797, 0.8374, 0.8069], ["N", 0.2437, 0.7622, 0.7956], ["O", 0.2729, 0.5897, 0.8844], ["B", 0.0518, 0.8142, 0.8545], ["O", 0.3022, 0.1152, 0.8588], ["N", 0.5377, 0.0608, 0.6149], ["Si", 0.4046, 0.2784, 0.6387], ["N", 0.3613, 0.2014, 0.9626], ["O", 0.4889, 0.5826, 0.9159], ["Si", 0.9351, 0.8375, 0.9467], ["Si", 0.5996, 0.4027, 0.8905], ["B", 0.836, 0.6412, 0.7743], ["N", 0.5227, 0.6122, 0.6601], ["O", 0.0972, 0.2966, 0.9649], ["N", 0.5927, 0.775, 0.9589], ["O", 0.5206, 0.418, 0.619], ["O", 0.6649, 0.5666, 0.8228], ["B", 0.0987, 0.2455, 0.8527], ["Si", 0.6593, 0.5841, 0.6771], ["O", 0.1836, 0.9484, 0.792], ["N", 0.7687, 0.5006, 0.8974], ["B", 0.6029, 0.0543, 0.82], ["O", 0.1605, 0.374, 0.6133], ["N", 0.7962, 0.6358, 0.6117], ["B", 0.8083, 0.3712, 0.9573], ["O", 0.4686, 0.242, 0.6666], ["Si", 0.5052, 0.7143, 0.6363], ["Si", 0.1846, 0.0871, 0.8808], ["B", 0.0235, 0.6231, 0.6339], ["N", 0.044, 0.2545, 0.8305], ["B", 0.8297, 0.5785, 0.7245], ["B", 0.2769, 0.6745, 0.7873], ["Si", 0.1973, 0.4341, 0.7587], ["O", 0.5515, 0.107, 0.7491], ["N", 0.5707, 0.6208, 0.7406], ["N", 0.348, 0.9664, 0.7086], ["B", 0.4788, 0.3106, 0.6914], ["N", 0.531, 0.4956, 0.8723], ["N", 0.0713, 0.9836, 0.9624], ["Si", 0.6717, 0.8662, 0.8558], ["Si", 0.0471, 0.6419, 0.9435], ["B", 0.4272, 0.5904, 0.7991], ["Si", 0.3693, 0.0065, 0.6261], ["Si", 0.997, 0.286, 0.9403], ["Si", 0.5566, 0.8875, 0.9419], ["O", 0.2575, 0.8636, 0.6105], ["B", 0.4797, 0.9521, 0.8496], ["O", 0.2702, 0.3536, 0.7431], ["O", 0.8521, 0.8722, 0.9235], ["N", 0.0403, 0.9398, 0.8656], ["O", 0.4719, 0.3124, 0.8278], ["N", 0.672, 0.3548, 0.9631], ["Si", 0.2172, 0.0933, 0.9445], ["N", 0.9088, 0.954, 0.6177], ["N", 0.5432, 0.7374, 0.8762], ["Si", 0.6937, 0.468, 0.6248], ["N", 0.3111, 0.3471, 0.6547], ["O", 0.3475, 0.6421, 0.6185], ["O", 0.5124, 0.4868, 0.9634], ["O", 0.3314, 0.5805, 0.962], ["N", 0.0577, 0.556, 0.6142], ["Si", 0.4017, 0.7515, 0.8876], ["O", 0.5041, 0.4019, 0.7645], ["O", 0.5115, 0.3445, 0.9187], ["N", 0.1183, 0.809, 0.8326], ["B", 0.7034, 0.1072, 0.9463], ["N", 0.5016, 0.4497, 0.6904], ["O", 0.1563, 0.4648, 0.6573], ["Si", 0.9348, 0.7391, 0.6772], ["N", 0.4071, 0.8038, 0.9219], ["O", 0.8094, 0.7626, 0.66], ["O", 0.9858, 0.7374, 0.9326], ["N", 0.6028, 0.9511, 0.8394], ["Si", 0.4212, 0.0998, 0.7318], ["O", 0.4007, 0.5023, 0.8213], ["O", 0.7598, 0.827, 0.8338], ["O", 0.5608, 0.0274, 0.6814], ["O", 0.5, 0.8364, 0.6537], ["Si", 0.1521, 0.3193, 0.647], ["N", 0.7009, 0.0143, 0.9242], ["Si", 0.7047, 0.7143, 0.8089], ["B", 0.523, 0.6032, 0.8881], ["O", 0.9781, 0.6995, 0.873], ["B", 0.0555, 0.2856, 0.8037], ["N", 0.3292, 0.1379, 0.6182], ["N", 0.3167, 0.5761, 0.7803], ["O", 0.7935, 0.1311, 0.7482], ["O", 0.3894, 0.8682, 0.869], ["Si", 0.8356, 0.0005, 0.9119], ["B", 0.748, 0.0106, 0.7371], ["B", 0.8726, 0.6024, 0.8849], ["N", 0.9248, 0.5296, 0.7328], ["N", 0.804, 0.635, 0.7003], ["N", 0.7073, 0.3302, 0.6133], ["N", 0.3084, 0.1145, 0.7549], ["B", 0.6804, 0.1837, 0.6168], ["O", 0.8246, 0.7454, 0.9699], ["N", 0.1407, 0.2241, 0.8775], ["Si", 0.6951, 0.178, 0.7662], ["Si", 0.4789, 0.6079, 0.9489], ["Si", 0.3727, 0.2874, 0.7457], ["O", 0.139, 0.8716, 0.746], ["O", 0.2092, 0.7669, 0.9574], ["O", 0.062, 0.864, 0.6946]]}, "structure_after_r2scan": {"lattice_angstrom": [[9.567, 5.524, 0.0], [-9.567, 5.524, 0.0], [0.0, 0.0, 48.719]], "sites_fractional": [["Ga", 0.0025, 0.5083, 0.5762], ["Ga", 0.181, 0.8428, 0.5761], ["Ga", 0.99, 0.9969, 0.5804], ["Ga", 0.1662, 0.3373, 0.5748], ["Ga", 0.3405, 0.6739, 0.5743], ["Ga", 0.3352, 0.167, 0.5787], ["Ga", 0.5087, 0.4993, 0.5759], ["Ga", 0.6657, 0.8334, 0.5768], ["Ga", 0.5079, 0.0114, 0.5767], ["Ga", 0.6734, 0.3338, 0.5744], ["Ga", 0.8352, 0.6671, 0.5741], ["Ga", 0.8335, 0.1688, 0.5756], ["N", 0.1737, 0.6715, 0.5622], ["N", 0.341, 0.0099, 0.5616], ["N", 0.1635, 0.1665, 0.5659], ["N", 0.3402, 0.5031, 0.5643], ["N", 0.5029, 0.8397, 0.5635], ["N", 0.5014, 0.3324, 0.563], ["N", 0.6662, 0.6673, 0.5615], ["N", 0.8317, 0.0, 0.5626], ["N", 0.6719, 0.1702, 0.5605], ["N", 0.8388, 0.5038, 0.5614], ["N", 0.007, 0.8392, 0.5648], ["N", 0.0024, 0.3401, 0.5629], ["Ga", 0.1672, 0.6676, 0.5224], ["Ga", 0.335, 0.002, 0.5226], ["Ga", 0.1658, 0.165, 0.524], ["Ga", 0.3349, 0.5004, 0.5227], ["Ga", 0.5014, 0.8355, 0.5229], ["Ga", 0.4996, 0.3322, 0.5229], ["Ga", 0.6663, 0.6668, 0.5222], ["Ga", 0.8333, 1.0, 0.523], ["Ga", 0.6671, 0.1666, 0.5218], ["Ga", 0.8342, 0.5003, 0.522], ["Ga", 0.0017, 0.8354, 0.5237], ["Ga", 0.9991, 0.334, 0.5228], ["N", 0.0, 0.5, 0.5095], ["N", 0.1667, 0.8333, 0.5095], ["N", 0.0, 0.0, 0.5095], ["N", 0.1667, 0.3333, 0.5095], ["N", 0.3333, 0.6667, 0.5095], ["N", 0.3333, 0.1667, 0.5095], ["N", 0.5, 0.5, 0.5095], ["N", 0.6667, 0.8333, 0.5095], ["N", 0.5, 0.0, 0.5095], ["N", 0.6667, 0.3333, 0.5095], ["N", 0.8333, 0.6667, 0.5095], ["N", 0.8333, 0.1667, 0.5095], ["Ga", 0.0, 0.5, 0.4693], ["Ga", 0.1667, 0.8333, 0.4693], ["Ga", 0.0, 0.0, 0.4693], ["Ga", 0.1667, 0.3333, 0.4693], ["Ga", 0.3333, 0.6667, 0.4693], ["Ga", 0.3333, 0.1667, 0.4693], ["Ga", 0.5, 0.5, 0.4693], ["Ga", 0.6667, 0.8333, 0.4693], ["Ga", 0.5, 0.0, 0.4693], ["Ga", 0.6667, 0.3333, 0.4693], ["Ga", 0.8333, 0.6667, 0.4693], ["Ga", 0.8333, 0.1667, 0.4693], ["N", 0.1667, 0.6667, 0.4561], ["N", 0.3333, 1.0, 0.4561], ["N", 0.1667, 0.1667, 0.4561], ["N", 0.3333, 0.5, 0.4561], ["N", 0.5, 0.8333, 0.4561], ["N", 0.5, 0.3333, 0.4561], ["N", 0.6667, 0.6667, 0.4561], ["N", 0.8333, 1.0, 0.4561], ["N", 0.6667, 0.1667, 0.4561], ["N", 0.8333, 0.5, 0.4561], ["N", 0.0, 0.8333, 0.4561], ["N", 1.0, 0.3333, 0.4561], ["Ga", 0.1667, 0.6667, 0.416], ["Ga", 0.3333, 1.0, 0.416], ["Ga", 0.1667, 0.1667, 0.416], ["Ga", 0.3333, 0.5, 0.416], ["Ga", 0.5, 0.8333, 0.416], ["Ga", 0.5, 0.3333, 0.416], ["Ga", 0.6667, 0.6667, 0.416], ["Ga", 0.8333, 1.0, 0.416], ["Ga", 0.6667, 0.1667, 0.416], ["Ga", 0.8333, 0.5, 0.416], ["Ga", 0.0, 0.8333, 0.416], ["Ga", 1.0, 0.3333, 0.416], ["N", 0.0, 0.5, 0.4028], ["N", 0.1667, 0.8333, 0.4028], ["N", 0.0, 0.0, 0.4028], ["N", 0.1667, 0.3333, 0.4028], ["N", 0.3333, 0.6667, 0.4028], ["N", 0.3333, 0.1667, 0.4028], ["N", 0.5, 0.5, 0.4028], ["N", 0.6667, 0.8333, 0.4028], ["N", 0.5, 0.0, 0.4028], ["N", 0.6667, 0.3333, 0.4028], ["N", 0.8333, 0.6667, 0.4028], ["N", 0.8333, 0.1667, 0.4028], ["Ga", 0.0, 0.5, 0.3627], ["Ga", 0.1667, 0.8333, 0.3627], ["Ga", 0.0, 0.0, 0.3627], ["Ga", 0.1667, 0.3333, 0.3627], ["Ga", 0.3333, 0.6667, 0.3627], ["Ga", 0.3333, 0.1667, 0.3627], ["Ga", 0.5, 0.5, 0.3627], ["Ga", 0.6667, 0.8333, 0.3627], ["Ga", 0.5, 0.0, 0.3627], ["Ga", 0.6667, 0.3333, 0.3627], ["Ga", 0.8333, 0.6667, 0.3627], ["Ga", 0.8333, 0.1667, 0.3627], ["N", 0.1667, 0.6667, 0.3495], ["N", 0.3333, 1.0, 0.3495], ["N", 0.1667, 0.1667, 0.3495], ["N", 0.3333, 0.5, 0.3495], ["N", 0.5, 0.8333, 0.3495], ["N", 0.5, 0.3333, 0.3495], ["N", 0.6667, 0.6667, 0.3495], ["N", 0.8333, 1.0, 0.3495], ["N", 0.6667, 0.1667, 0.3495], ["N", 0.8333, 0.5, 0.3495], ["N", 0.0, 0.8333, 0.3495], ["N", 1.0, 0.3333, 0.3495], ["H", 0.3333, 1.0, 0.3286], ["H", 0.1667, 0.1667, 0.3286], ["H", 0.3333, 0.5, 0.3286], ["H", 0.5, 0.8333, 0.3286], ["H", 0.6667, 0.6667, 0.3286], ["H", 0.6667, 0.1667, 0.3286], ["H", 0.8333, 0.5, 0.3286], ["H", 0.0, 0.8333, 0.3286], ["H", 1.0, 0.3333, 0.3286], ["Ga", 0.9902, 0.4986, 0.0001], ["Ga", 0.171, 0.829, 0.0005], ["Ga", 0.0064, 0.9958, 0.9979], ["Ga", 0.1566, 0.3288, 0.9997], ["Ga", 0.3309, 0.6539, 0.9982], ["Ga", 0.3294, 0.1653, 0.9998], ["Ga", 0.4955, 0.4937, 0.0037], ["Ga", 0.6572, 0.8195, 0.9955], ["Ga", 0.5073, 0.0022, 0.9987], ["Ga", 0.6626, 0.3347, 0.0021], ["Ga", 0.8287, 0.6696, 0.0022], ["Ga", 0.831, 0.1692, 0.0006], ["N", 0.1656, 0.6596, 0.0119], ["N", 0.3354, 0.9984, 0.0114], ["N", 0.1631, 0.1652, 0.0131], ["N", 0.3261, 0.4895, 0.014], ["N", 0.4939, 0.8274, 0.0121], ["N", 0.4947, 0.3278, 0.0146], ["N", 0.6581, 0.663, 0.0146], ["N", 0.8306, 0.9956, 0.0086], ["N", 0.6675, 0.169, 0.0141], ["N", 0.8283, 0.5027, 0.0147], ["N", 0.0059, 0.8309, 0.0139], ["N", 0.9936, 0.3346, 0.0137], ["Ga", 0.167, 0.6655, 0.0529], ["Ga", 0.3341, 0.9998, 0.0527], ["Ga", 0.1661, 0.1667, 0.0529], ["Ga", 0.3318, 0.4988, 0.0537], ["Ga", 0.4992, 0.8321, 0.0521], ["Ga", 0.4993, 0.3324, 0.0542], ["Ga", 0.6656, 0.6673, 0.0539], ["Ga", 0.8324, 0.9983, 0.0517], ["Ga", 0.6667, 0.1666, 0.0537], ["Ga", 0.833, 0.5007, 0.054], ["Ga", 0.0013, 0.8334, 0.0535], ["Ga", 0.9993, 0.3337, 0.0536], ["N", 0.0, 0.5, 0.0664], ["N", 0.1667, 0.8333, 0.0664], ["N", 0.0, 0.0, 0.0664], ["N", 0.1667, 0.3333, 0.0664], ["N", 0.3333, 0.6667, 0.0664], ["N", 0.3333, 0.1667, 0.0664], ["N", 0.5, 0.5, 0.0664], ["N", 0.6667, 0.8333, 0.0664], ["N", 0.5, 0.0, 0.0664], ["N", 0.6667, 0.3333, 0.0664], ["N", 0.8333, 0.6667, 0.0664], ["N", 0.8333, 0.1667, 0.0664], ["Ga", 0.0, 0.5, 0.1066], ["Ga", 0.1667, 0.8333, 0.1066], ["Ga", 0.0, 0.0, 0.1066], ["Ga", 0.1667, 0.3333, 0.1066], ["Ga", 0.3333, 0.6667, 0.1066], ["Ga", 0.3333, 0.1667, 0.1066], ["Ga", 0.5, 0.5, 0.1066], ["Ga", 0.6667, 0.8333, 0.1066], ["Ga", 0.5, 0.0, 0.1066], ["Ga", 0.6667, 0.3333, 0.1066], ["Ga", 0.8333, 0.6667, 0.1066], ["Ga", 0.8333, 0.1667, 0.1066], ["N", 0.1667, 0.6667, 0.1198], ["N", 0.3333, 1.0, 0.1198], ["N", 0.1667, 0.1667, 0.1198], ["N", 0.3333, 0.5, 0.1198], ["N", 0.5, 0.8333, 0.1198], ["N", 0.5, 0.3333, 0.1198], ["N", 0.6667, 0.6667, 0.1198], ["N", 0.8333, 1.0, 0.1198], ["N", 0.6667, 0.1667, 0.1198], ["N", 0.8333, 0.5, 0.1198], ["N", 0.0, 0.8333, 0.1198], ["N", 1.0, 0.3333, 0.1198], ["Ga", 0.1667, 0.6667, 0.1599], ["Ga", 0.3333, 1.0, 0.1599], ["Ga", 0.1667, 0.1667, 0.1599], ["Ga", 0.3333, 0.5, 0.1599], ["Ga", 0.5, 0.8333, 0.1599], ["Ga", 0.5, 0.3333, 0.1599], ["Ga", 0.6667, 0.6667, 0.1599], ["Ga", 0.8333, 1.0, 0.1599], ["Ga", 0.6667, 0.1667, 0.1599], ["Ga", 0.8333, 0.5, 0.1599], ["Ga", 0.0, 0.8333, 0.1599], ["Ga", 1.0, 0.3333, 0.1599], ["N", 0.0, 0.5, 0.1731], ["N", 0.1667, 0.8333, 0.1731], ["N", 0.0, 0.0, 0.1731], ["N", 0.1667, 0.3333, 0.1731], ["N", 0.3333, 0.6667, 0.1731], ["N", 0.3333, 0.1667, 0.1731], ["N", 0.5, 0.5, 0.1731], ["N", 0.6667, 0.8333, 0.1731], ["N", 0.5, 0.0, 0.1731], ["N", 0.6667, 0.3333, 0.1731], ["N", 0.8333, 0.6667, 0.1731], ["N", 0.8333, 0.1667, 0.1731], ["Ga", 0.0, 0.5, 0.2132], ["Ga", 0.1667, 0.8333, 0.2132], ["Ga", 0.0, 0.0, 0.2132], ["Ga", 0.1667, 0.3333, 0.2132], ["Ga", 0.3333, 0.6667, 0.2132], ["Ga", 0.3333, 0.1667, 0.2132], ["Ga", 0.5, 0.5, 0.2132], ["Ga", 0.6667, 0.8333, 0.2132], ["Ga", 0.5, 0.0, 0.2132], ["Ga", 0.6667, 0.3333, 0.2132], ["Ga", 0.8333, 0.6667, 0.2132], ["Ga", 0.8333, 0.1667, 0.2132], ["N", 0.1667, 0.6667, 0.2264], ["N", 0.3333, 1.0, 0.2264], ["N", 0.1667, 0.1667, 0.2264], ["N", 0.3333, 0.5, 0.2264], ["N", 0.5, 0.8333, 0.2264], ["N", 0.5, 0.3333, 0.2264], ["N", 0.6667, 0.6667, 0.2264], ["N", 0.8333, 1.0, 0.2264], ["N", 0.6667, 0.1667, 0.2264], ["N", 0.8333, 0.5, 0.2264], ["N", 0.0, 0.8333, 0.2264], ["N", 1.0, 0.3333, 0.2264], ["H", 0.3333, 1.0, 0.2473], ["H", 0.1667, 0.1667, 0.2473], ["H", 0.3333, 0.5, 0.2473], ["H", 0.5, 0.8333, 0.2473], ["H", 0.6667, 0.6667, 0.2473], ["H", 0.6667, 0.1667, 0.2473], ["H", 0.8333, 0.5, 0.2473], ["H", 0.0, 0.8333, 0.2473], ["H", 1.0, 0.3333, 0.2473], ["N", 0.1917, 0.0615, 0.9099], ["O", 0.7954, 0.3451, 0.7667], ["B", 0.8811, 0.4829, 0.7611], ["B", 0.4309, 0.4839, 0.6688], ["B", 0.0789, 0.5954, 0.7271], ["N", 0.8016, 0.1635, 0.6138], ["N", 0.0096, 0.6922, 0.6552], ["B", 0.4211, 0.003, 0.682], ["O", 0.1525, 0.5315, 0.7359], ["B", 0.2115, 0.0032, 0.7654], ["Si", 0.5076, 0.3354, 0.9506], ["O", 0.1521, 0.7161, 0.712], ["Si", 0.1764, 0.8733, 0.7143], ["O", 0.702, 0.4975, 0.6573], ["B", 0.058, 0.2528, 0.8993], ["N", 0.8164, 0.2404, 0.9533], ["N", 0.4699, 0.0638, 0.8334], ["N", 0.9335, 0.4937, 0.962], ["N", 0.6839, 0.9055, 0.7196], ["B", 0.1515, 0.5283, 0.9038], ["N", 0.4731, 0.2773, 0.719], ["B", 0.2534, 0.7397, 0.9334], ["B", 0.8789, 0.9156, 0.8599], ["Si", 0.7953, 0.7881, 0.6257], ["N", 0.0742, 0.3834, 0.9104], ["O", 0.5754, 0.7149, 0.7985], ["B", 0.6238, 0.7712, 0.7279], ["N", 0.1355, 0.6289, 0.9195], ["Si", 0.4306, 0.1817, 0.8467], ["N", 0.9659, 0.1483, 0.9185], ["N", 0.6392, 0.7759, 0.6142], ["N", 0.8028, 0.9654, 0.8756], ["N", 0.078, 0.3489, 0.7772], ["Si", 0.8613, 0.0779, 0.6342], ["O", 0.9126, 0.5792, 0.7824], ["O", 0.3431, 0.9729, 0.6588], ["O", 0.5385, 0.2583, 0.8721], ["Si", 0.1838, 0.5389, 0.6265], ["O", 0.8341, 0.7432, 0.7918], ["N", 0.5654, 0.0208, 0.962], ["O", 0.7464, 0.0148, 0.6592], ["B", 0.6075, 0.9717, 0.6642], ["O", 0.6652, 0.1222, 0.7986], ["B", 0.6085, 0.5619, 0.7498], ["Si", 0.4961, 0.4662, 0.8368], ["O", 0.0125, 0.1876, 0.65], ["N", 0.7548, 0.5941, 0.7507], ["B", 0.1876, 0.8567, 0.8059], ["N", 0.2674, 0.7994, 0.793], ["O", 0.2552, 0.587, 0.8842], ["B", 0.0364, 0.8125, 0.8503], ["O", 0.2724, 0.1068, 0.8568], ["N", 0.5377, 0.0693, 0.6144], ["Si", 0.4057, 0.2865, 0.639], ["N", 0.3482, 0.1946, 0.961], ["O", 0.4681, 0.5776, 0.916], ["Si", 0.9214, 0.8338, 0.9455], ["Si", 0.5795, 0.3992, 0.8893], ["B", 0.836, 0.6399, 0.7756], ["N", 0.5246, 0.6235, 0.6601], ["O", 0.0871, 0.2914, 0.9645], ["N", 0.5784, 0.7694, 0.9589], ["O", 0.522, 0.4256, 0.6181], ["O", 0.6565, 0.5642, 0.8263], ["B", 0.0783, 0.2414, 0.8504], ["Si", 0.6626, 0.5937, 0.6777], ["O", 0.1842, 0.9676, 0.792], ["N", 0.7501, 0.4969, 0.8944], ["B", 0.5856, 0.0564, 0.8206], ["O", 0.1613, 0.3853, 0.6131], ["N", 0.7983, 0.6435, 0.6117], ["B", 0.7963, 0.3655, 0.9572], ["O", 0.4688, 0.2509, 0.667], ["Si", 0.5087, 0.7267, 0.6367], ["Si", 0.149, 0.072, 0.8781], ["B", 0.0228, 0.6331, 0.634], ["N", 0.0285, 0.2503, 0.8274], ["B", 0.8331, 0.5948, 0.7265], ["B", 0.2973, 0.7067, 0.7858], ["Si", 0.2111, 0.4617, 0.7579], ["O", 0.5579, 0.119, 0.7491], ["N", 0.5656, 0.6447, 0.7364], ["N", 0.3517, 0.9898, 0.7084], ["B", 0.4831, 0.3229, 0.6918], ["N", 0.5051, 0.4893, 0.8723], ["N", 0.0602, 0.9784, 0.9611], ["Si", 0.6512, 0.8686, 0.8573], ["Si", 0.0295, 0.6373, 0.943], ["B", 0.4353, 0.6074, 0.7988], ["Si", 0.3693, 0.014, 0.6264], ["Si", 0.9868, 0.2813, 0.9399], ["Si", 0.5438, 0.8834, 0.9416], ["O", 0.2591, 0.8713, 0.6104], ["B", 0.4571, 0.9462, 0.849], ["O", 0.2782, 0.3737, 0.7428], ["O", 0.8365, 0.8671, 0.9228], ["N", 0.0081, 0.9267, 0.8619], ["O", 0.4513, 0.3098, 0.8273], ["N", 0.6597, 0.3492, 0.9626], ["Si", 0.2031, 0.0877, 0.9421], ["N", 0.9105, 0.9624, 0.6176], ["N", 0.5244, 0.7341, 0.8765], ["Si", 0.6957, 0.4759, 0.625], ["N", 0.3145, 0.359, 0.654], ["O", 0.3494, 0.6523, 0.6183], ["O", 0.4998, 0.4816, 0.9633], ["O", 0.3182, 0.5765, 0.9624], ["N", 0.0574, 0.5651, 0.6142], ["Si", 0.3827, 0.7489, 0.8877], ["O", 0.5152, 0.4393, 0.7641], ["O", 0.4994, 0.3456, 0.9184], ["N", 0.1189, 0.8114, 0.8308], ["B", 0.6928, 0.1014, 0.9462], ["N", 0.5032, 0.4598, 0.6898], ["O", 0.1595, 0.4759, 0.6573], ["Si", 0.938, 0.7492, 0.6777], ["N", 0.3913, 0.8007, 0.9223], ["O", 0.8121, 0.7707, 0.66], ["O", 0.9662, 0.7292, 0.9314], ["N", 0.5808, 0.9436, 0.8383], ["Si", 0.4289, 0.1195, 0.7326], ["O", 0.3969, 0.512, 0.82], ["O", 0.7621, 0.829, 0.8381], ["O", 0.5628, 0.0428, 0.6808], ["O", 0.5029, 0.8495, 0.6533], ["Si", 0.155, 0.3305, 0.647], ["N", 0.6884, 0.0089, 0.924], ["Si", 0.7093, 0.7123, 0.8118], ["B", 0.5013, 0.5982, 0.888], ["O", 0.9519, 0.6852, 0.8662], ["B", 0.0566, 0.303, 0.8018], ["N", 0.3311, 0.1465, 0.6181], ["N", 0.3335, 0.6047, 0.7793], ["O", 0.7872, 0.1142, 0.753], ["O", 0.3711, 0.8655, 0.8693], ["Si", 0.8234, 0.9962, 0.9103], ["B", 0.7367, 0.0109, 0.7361], ["B", 0.8499, 0.5939, 0.8799], ["N", 0.9327, 0.5448, 0.7336], ["N", 0.8082, 0.6413, 0.7002], ["N", 0.7099, 0.3384, 0.6132], ["N", 0.32, 0.14, 0.7558], ["B", 0.681, 0.1909, 0.6167], ["O", 0.8153, 0.745, 0.9698], ["N", 0.1128, 0.215, 0.8757], ["Si", 0.6966, 0.181, 0.7674], ["Si", 0.4643, 0.6026, 0.9487], ["Si", 0.387, 0.3142, 0.7463], ["O", 0.1434, 0.9007, 0.7455], ["O", 0.1901, 0.7643, 0.958], ["O", 0.0631, 0.8826, 0.6938]]}, "definitions": "The barrier for holes is the channel's valence edge less the insulator's, and that for electrons is the insulator's conduction edge less the channel's. By our own rule, the glass's valence edge passes over one filled level for every 20 anions, which in oxides usually puts it 0.2 to 0.7 eV under the highest, and with nitrogen can put it further. Its conduction edge passes over up to as many empty levels that are spread over fewer than ten atoms.", "notes_on_the_results": {"why_null": "Most of this design's stacks have no gap, so charge can cross their interfaces and pin the line-up. The mean barriers are left null, as are those of each stack with no gap."}, "run_times": ["r²SCAN and HSE06 on the channel's crystal (4 atoms): 11 s on 16 vCPUs (Intel Xeon).", "melt, quench and vibrations of the glass with PET-MAD, 6 runs (134 atoms): 2,692 to 3,942 s each on 4 vCPUs (AMD EPYC).", "r²SCAN relaxation of the glass in the DFT code, 6 runs (134 atoms): 124 to 502 s each on 16 vCPUs (AMD EPYC, Intel Xeon).", "levels of the glass in the DFT code, once with HSE06 and twice with dielectric-dependent PBE0, 6 runs (134 atoms): 276 to 557 s each on 16 vCPUs (AMD EPYC, Intel Xeon).", "melt and quench of the insulator on the channel with PET-MAD, 10 runs (319 atoms): 770 to 2,719 s each on 16 vCPUs (AMD EPYC, Intel Xeon).", "r²SCAN relaxation of the stack in the DFT code, 10 runs (409 atoms): 427 to 879 s each on 16 vCPUs (Intel Xeon)."]}